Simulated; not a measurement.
{"material": "amorphous SiO₂/largely crystalline HfO₂ with an oxide layer of 50% Ce and 50% Sc", "family": "dipole layers between amorphous silica and largely crystalline hafnia", "design": {"dopant": "Sc", "codopant": "Ce", "share": 50}, "added_cations_1e14_per_cm2": {"Ce": 3.63, "Sc": 3.63}, "method": "Learned potentials made this structure. NEP89 quenched the two films, and PET-MAD relaxed them, and then, with every mass set to 25 u, melted the middle of the stack at 5000 K, held it at 3200 K for 4.5 ps, cooled it to 1400 K in 9 ps and then to 100 K, and relaxed it. r²SCAN at 500 eV (PAW, Γ point, dipole correction) then relaxed it for up to 12 steps, towards 0.12 eV/Å. Atoms tagged 0 stayed where the potentials put them, and those tagged 2 moved as one body. The undoped stacks' and crystalline oxides' values were calculated beforehand in the DFT code, with the same PAW files. A threshold shift is the vacuum step of a blank, which is the same stack with a layer of HfO₂, less this stack's.", "check_against_measurements": "This method missed its check: for six elements, differences between mean shifts were 0.32 V off, where 0.25 was allowed and predicting no change gives 0.44. That supports a large change's direction, and not its size. The other quantities are unchecked. No measured shift was compared for Ce. Measured with Sc alone, in other stacks: −0.05 V for a whole film of its oxide, with fixed charge taken out (Adachi et al., ECS Transactions 11(4), 157, 2007).", "limits": "There is no silicon channel, gate metal or fixed charge, and the layer was put at the interface by hand. The potentials have no explicit long-range electrostatics. PET-MAD's energies favour large dipoles more than r²SCAN's do, so it probably exaggerates differences between layers. The slab's free faces can set its gap. The melt's height is fixed by an assumed volume for each oxide, which the added thickness mostly repeats.", "note": "This is one small glass. Its step scatters from glass to glass by 0.6 to 1.2 V, depending on the layer, so only the mean of many is a prediction. A state's shares are as the DFT code divides it among the atoms, and another division would give other shares.", "zero_of_the_shifts": "The blank only adds HfO₂ to HfO₂, which should shift nothing, yet its vacuum step lies 0.26 ± 0.05 V from that of the stack with no layer, for an unknown cause. So the zero of these shifts is unsure by about that much, and those from the blank were mostly more negative than the measured ones.", "threshold_shift_of_all_cells_V": {"mean": -0.417, "standard_error": 0.062, "cells": 126, "mean_from_the_stack_with_no_layer": -0.152}, "r2SCAN": {"vacuum_step_hafnia_less_silica_eV": -0.821, "slab_gap_eV": 1.297, "highest_filled_state_shares": {"Si": 0.0, "O": 0.92, "Hf": 0.04, "Ce": 0.05, "Sc": 0.0}, "lowest_empty_state_shares": {"Si": 0.0, "O": 0.03, "Hf": 0.0, "Ce": 0.97, "Sc": 0.0}, "threshold_shift_V": -0.551, "largest_force_left_eV_per_angstrom": 0.587, "dopants": {"Ce": {"effective_coordination_number": 5.22, "oxygen_bond_angstrom": 2.254, "share_of_its_oxygens_on_Si": 0.64, "share_of_its_oxygens_on_Hf": 0.41}, "Sc": {"effective_coordination_number": 5.46, "oxygen_bond_angstrom": 2.118, "share_of_its_oxygens_on_Si": 0.41, "share_of_its_oxygens_on_Hf": 0.59}}, "Si_O_Si_bridges": 39, "oxygens_on_one_Si": 18, "O_O_bonds": 0}, "structure_from_the_learned_potentials": {"cell_angstrom": [10.5, 10.5, 29.0], "elements": "Si Si Si O Si O Si O O O O Si Si Si Si O O Si O Si Si O O Si O Si O O Si O O Si O Si O Si Si O Si Si Si O O O O O O O O Si O O O O Si O O O O O O O O O O O O O O O O O O Hf Hf O O O O O O O O O Hf O O O O O O O O Hf O O O Hf O Hf O O Hf O Hf Hf Hf O O O Hf O O Hf Hf O O Hf O O Hf Hf O O O Hf Hf O O Hf Hf O Hf O O O O Hf Hf O O Hf O O O Ce Sc O O O O O Sc O O O O Ce Sc Ce O Ce Sc O O O", "tags": "1011110001110111010111011010011010000100011100000101010010010000010101112111121121112221222121112212112211222222221122221121211112112121121212211111111111111111111111", "positions_angstrom": [[4.78, 8.657, 13.336], [4.583, 10.281, 6.196], [4.385, 6.593, 10.799], [5.41, 5.781, 14.24], [0.574, 7.747, 13.992], [8.173, 3.814, 10.181], [7.96, 3.932, 8.582], [3.571, 0.845, 5.439], [2.392, 4.998, 7.701], [2.075, 7.32, 17.836], [5.687, 6.667, 9.805], [9.028, 6.375, 12.08], [2.43, 1.911, 5.955], [6.875, 5.312, 13.803], [4.768, 1.969, 10.567], [3.548, 0.825, 10.169], [4.439, 0.126, 7.799], [3.225, 4.031, 12.339], [9.932, 1.533, 7.455], [0.308, 3.899, 12.978], [9.986, 10.416, 10.891], [4.544, 7.718, 11.985], [4.771, 2.489, 8.977], [6.903, 9.618, 15.187], [4.098, 5.177, 11.595], [3.667, 1.329, 8.601], [3.125, 6.65, 9.791], [2.744, 3.464, 5.527], [8.448, 7.494, 6.753], [10.266, 7.78, 15.388], [9.985, 7.13, 18.061], [3.612, 7.319, 6.484], [7.894, 5.439, 15.072], [7.721, 10.218, 6.015], [0.664, 5.128, 5.835], [2.115, 6.365, 8.532], [6.062, 6.389, 8.222], [0.921, 0.485, 11.343], [2.249, 4.91, 6.076], [8.604, 1.15, 8.308], [9.87, 1.815, 5.851], [3.878, 2.614, 11.796], [8.936, 6.746, 10.5], [9.743, 4.924, 12.308], [9.361, 3.34, 5.514], [0.924, 1.578, 5.386], [7.606, 2.42, 8.124], [9.434, 7.773, 8.031], [8.337, 8.736, 5.713], [9.961, 7.52, 9.52], [4.711, 6.505, 7.362], [6.169, 1.514, 11.098], [7.852, 10.403, 7.628], [7.029, 2.592, 16.207], [9.651, 4.77, 6.257], [9.295, 4.494, 7.83], [0.698, 6.504, 9.273], [6.132, 10.405, 5.67], [3.072, 6.178, 5.427], [0.632, 4.072, 14.524], [4.128, 8.732, 5.897], [7.008, 7.414, 7.447], [8.808, 6.131, 5.923], [6.715, 4.896, 8.212], [2.352, 7.602, 7.493], [4.01, 8.11, 14.703], [8.712, 0.802, 5.272], [4.03, 10.086, 13.114], [2.51, 1.845, 7.583], [9.113, 0.894, 9.829], [7.512, 6.279, 12.631], [1.632, 3.872, 12.002], [8.636, 1.69, 23.655], [3.345, 7.039, 19.517], [8.446, 10.284, 19.578], [1.826, 10.365, 17.675], [4.521, 3.572, 18.004], [8.606, 3.44, 21.701], [1.644, 3.354, 17.705], [3.32, 4.152, 13.934], [0.951, 8.676, 23.728], [4.577, 8.764, 20.014], [9.821, 5.131, 19.975], [4.506, 5.176, 20.101], [4.76, 5.178, 22.185], [8.639, 8.682, 23.664], [8.603, 10.429, 21.709], [2.584, 5.22, 16.253], [5.88, 3.431, 21.888], [3.39, 1.682, 23.667], [8.609, 6.94, 21.699], [6.892, 0.386, 18.486], [0.636, 6.934, 21.899], [3.123, 3.383, 19.453], [9.401, 2.949, 17.921], [9.912, 2.5, 13.018], [3.391, 8.673, 23.655], [7.35, 6.931, 23.281], [6.325, 8.924, 13.786], [10.016, 5.186, 22.186], [7.16, 8.481, 16.349], [2.054, 8.787, 19.885], [7.344, 3.435, 23.281], [3.357, 6.911, 21.707], [8.55, 6.796, 19.566], [3.24, 0.003, 19.523], [10.016, 8.681, 22.198], [3.35, 10.435, 21.71], [3.351, 3.422, 21.701], [3.389, 5.169, 23.661], [10.016, 1.683, 22.193], [0.949, 1.684, 23.723], [0.946, 5.184, 23.719], [7.347, 10.433, 23.289], [3.463, 6.089, 14.742], [9.026, 0.095, 12.189], [0.628, 3.433, 21.902], [2.101, 10.429, 23.298], [6.2, 8.679, 23.713], [0.629, 10.431, 21.915], [8.533, 3.543, 19.652], [5.904, 5.07, 18.629], [6.195, 5.182, 23.71], [4.421, 10.297, 17.861], [8.636, 5.19, 23.652], [1.125, 5.492, 17.661], [5.737, 1.794, 17.507], [1.9, 1.657, 19.588], [1.8, 6.701, 13.822], [2.099, 6.925, 23.292], [0.684, 8.759, 18.449], [4.43, 1.683, 19.981], [4.759, 1.683, 22.191], [9.834, 8.674, 20.091], [6.197, 1.688, 23.714], [9.53, 1.651, 20.04], [7.383, 8.497, 19.464], [4.767, 8.677, 22.188], [0.439, 1.603, 18.105], [5.875, 10.432, 21.904], [9.801, 10.322, 18.099], [2.1, 3.429, 23.29], [5.882, 6.928, 21.89], [4.891, 6.902, 18.174], [1.144, 9.288, 13.804], [10.233, 0.412, 14.17], [5.882, 8.807, 18.195], [7.06, 3.759, 13.265], [2.127, 5.259, 19.427], [5.726, 0.124, 15.732], [3.746, 1.86, 16.224], [7.542, 6.114, 17.858], [8.694, 6.865, 16.325], [9.938, 5.112, 16.604], [2.088, 1.373, 14.099], [8.288, 10.435, 14.881], [10.235, 8.981, 10.169], [3.439, 10.447, 15.694], [2.602, 0.693, 12.32], [8.887, 3.448, 15.828], [6.808, 3.14, 18.758], [7.991, 2.481, 11.809], [2.124, 3.1, 15.555], [7.252, 5.236, 20.129], [0.257, 1.743, 16.004], [9.962, 7.475, 12.804]]}, "structure_after_r2SCAN": {"cell_angstrom": [10.5, 10.5, 29.0], "elements": "Si Si Si O Si O Si O O O O Si Si Si Si O O Si O Si Si O O Si O Si O O Si O O Si O Si O Si Si O Si Si Si O O O O O O O O Si O O O O Si O O O O O O O O O O O O O O O O O O Hf Hf O O O O O O O O O Hf O O O O O O O O Hf O O O Hf O Hf O O Hf O Hf Hf Hf O O O Hf O O Hf Hf O O Hf O O Hf Hf O O O Hf Hf O O Hf Hf O Hf O O O O Hf Hf O O Hf O O O Ce Sc O O O O O Sc O O O O Ce Sc Ce O Ce Sc O O O", "tags": "1011110001110111010111011010011010000100011100000101010010010000010101112111121121112221222121112212112211222222221122221121211112112121121212211111111111111111111111", "positions_angstrom": [[4.943, 8.752, 13.166], [4.583, 10.281, 6.196], [4.426, 6.618, 10.735], [5.5, 5.764, 14.135], [0.721, 7.965, 13.579], [8.177, 3.759, 10.179], [7.96, 3.932, 8.582], [3.571, 0.845, 5.439], [2.392, 4.998, 7.701], [2.205, 7.461, 17.511], [5.727, 6.72, 9.775], [9.034, 6.327, 11.928], [2.43, 1.911, 5.955], [6.945, 5.314, 13.641], [4.828, 1.925, 10.549], [3.634, 0.76, 10.159], [4.439, 0.126, 7.799], [3.314, 4.042, 12.188], [9.932, 1.533, 7.455], [0.408, 3.913, 12.73], [10.129, 10.452, 10.756], [4.614, 7.73, 11.918], [4.771, 2.489, 8.977], [7.06, 9.87, 14.862], [4.213, 5.18, 11.477], [3.667, 1.329, 8.601], [3.135, 6.689, 9.774], [2.744, 3.464, 5.527], [8.448, 7.494, 6.753], [10.508, 8.478, 14.977], [10.143, 7.413, 17.611], [3.612, 7.319, 6.484], [8.038, 5.6, 14.812], [7.721, 10.218, 6.015], [0.664, 5.128, 5.835], [2.115, 6.365, 8.532], [6.062, 6.389, 8.222], [1.018, 0.754, 10.82], [2.249, 4.91, 6.076], [8.604, 1.15, 8.308], [9.87, 1.815, 5.851], [3.996, 2.632, 11.747], [8.922, 6.787, 10.39], [9.794, 4.898, 12.095], [9.361, 3.34, 5.514], [0.924, 1.578, 5.386], [7.606, 2.42, 8.124], [9.434, 7.773, 8.031], [8.337, 8.736, 5.713], [10.006, 7.54, 9.484], [4.711, 6.505, 7.362], [6.252, 1.468, 11.033], [7.852, 10.403, 7.628], [7.148, 2.869, 15.954], [9.651, 4.77, 6.257], [9.295, 4.494, 7.83], [0.706, 6.48, 9.275], [6.132, 10.405, 5.67], [3.072, 6.178, 5.427], [0.749, 4.17, 14.258], [4.128, 8.732, 5.897], [7.008, 7.414, 7.447], [8.808, 6.131, 5.923], [6.715, 4.896, 8.212], [2.352, 7.602, 7.493], [4.218, 8.222, 14.558], [8.712, 0.802, 5.272], [4.186, 10.158, 12.913], [2.51, 1.845, 7.583], [9.042, 0.843, 9.823], [7.497, 6.233, 12.404], [1.737, 3.924, 11.772], [8.925, 1.907, 23.237], [3.564, 7.235, 19.127], [8.659, 10.496, 19.179], [2.034, 10.58, 17.311], [4.713, 3.857, 17.606], [8.895, 3.658, 21.282], [1.787, 3.556, 17.469], [3.37, 4.252, 13.774], [1.24, 8.893, 23.31], [4.837, 8.958, 19.615], [10.121, 5.364, 19.409], [4.791, 5.414, 19.696], [5.049, 5.395, 21.767], [8.928, 8.9, 23.246], [8.892, 10.646, 21.29], [2.634, 5.373, 16.017], [6.169, 3.649, 21.47], [3.679, 1.9, 23.249], [8.898, 7.157, 21.281], [7.11, 0.611, 18.127], [0.925, 7.152, 21.481], [3.347, 3.604, 19.08], [9.602, 3.191, 17.539], [10.057, 2.501, 12.865], [3.681, 8.89, 23.237], [7.639, 7.148, 22.863], [6.507, 9.077, 13.508], [10.305, 5.404, 21.768], [7.409, 8.756, 16.001], [2.302, 8.994, 19.491], [7.634, 3.653, 22.863], [3.646, 7.129, 21.289], [8.772, 7.047, 19.153], [3.475, 0.199, 19.152], [10.305, 8.898, 21.78], [3.64, 10.652, 21.292], [3.64, 3.64, 21.283], [3.679, 5.386, 23.243], [10.306, 1.901, 21.775], [1.238, 1.901, 23.305], [1.236, 5.401, 23.301], [7.636, 10.65, 22.871], [3.562, 6.221, 14.552], [9.306, 0.073, 12.144], [0.917, 3.651, 21.484], [2.39, 10.647, 22.88], [6.49, 8.896, 23.294], [0.918, 10.648, 21.497], [8.742, 3.777, 19.255], [6.127, 5.304, 18.209], [6.484, 5.4, 23.292], [4.64, 10.457, 17.501], [8.926, 5.408, 23.234], [1.165, 5.674, 17.493], [5.88, 2.021, 17.242], [2.151, 1.837, 19.264], [1.918, 6.895, 13.628], [2.388, 7.143, 22.874], [0.91, 8.978, 18.064], [4.715, 1.899, 19.484], [5.048, 1.9, 21.772], [10.089, 8.885, 19.68], [6.486, 1.906, 23.296], [9.794, 1.866, 19.619], [7.612, 8.728, 19.104], [5.057, 8.894, 21.77], [0.626, 1.811, 17.838], [6.164, 10.65, 21.486], [9.994, 10.526, 17.687], [2.389, 3.647, 22.871], [6.171, 7.145, 21.472], [5.066, 7.119, 17.745], [1.285, 9.388, 12.957], [10.415, 0.396, 14.167], [6.1, 8.98, 17.836], [7.216, 3.746, 13.197], [2.386, 5.459, 19.143], [5.87, 0.354, 15.382], [3.886, 2.074, 15.964], [7.718, 6.439, 17.442], [8.9, 7.098, 15.939], [10.122, 5.379, 16.201], [2.164, 1.264, 13.901], [8.344, 10.838, 14.572], [10.385, 8.98, 10.115], [3.64, 10.645, 15.4], [2.507, 0.406, 12.102], [9.05, 3.622, 15.467], [6.989, 3.366, 18.456], [8.083, 2.345, 11.775], [2.256, 3.305, 15.368], [7.534, 5.477, 19.695], [0.44, 1.926, 15.739], [9.955, 7.395, 12.716]]}, "run_times": ["melt and quench of 2 cells with the learned potential PET-MAD, 64 runs (166 atoms): 2,159 to 4,455 s each on 4 vCPUs (AMD EPYC, Intel Xeon).", "r²SCAN relaxation, 127 runs (166 atoms): 387 to 5,953 s each on 16 vCPUs (AMD EPYC, Intel Xeon).", "HSE06 single point, 4 runs (166 atoms): 468 to 1,099 s each on 16 vCPUs (AMD EPYC, Intel Xeon)."]}